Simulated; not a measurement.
{"formula": "Sc3Ir2Ga4", "space_group": "C2/m", "property": "electric field gradients and quadrupole couplings", "method": {"name": "r²SCAN", "program": "dft", "known_error": "These runs use's own PAW data, which differ from the ground state's."}, "notes": ["The gradients are for atoms at rest. Vzz is the tensor's principal value of largest size. A coupling is the size of eQVzz/h, for the isotope's tabulated quadrupole moment Q (Stone, IAEA, INDC(NDS)-0833, 2021). A site's number counts its element's sites in the structure's order.", "Spin–orbit coupling is left out, which can move the gradients at and beside Ir. In our tests it moved some heavy elements' by next to nothing, and Bi's in Bi₂Se₃ by over half."], "caution": "Some of these results are doubtful; see the notes after them.", "structure": {"cell": {"a": 9.893, "b": 4.4, "c": 8.056, "beta": 119.12}, "sites": [["Sc", "2a", 0, 0, 0], ["Sc", "4i", 0.3325, 0, 0.339], ["Ir", "4i", 0.3944, 0, 0.7264], ["Ga", "4i", 0.0797, 0, 0.4087], ["Ga", "4i", 0.3132, 0, 0.9771]], "relaxed_in": "r²SCAN", "starting_structure": "a calculated one from the Alexandria database"}, "values": {"sites": {"Sc1": {"Vzz_1e21_V_per_m2": 5.64, "asymmetry": 0.18, "isotope": "45Sc", "quadrupole_coupling_size_MHz": 30.0, "highest_NQR_line_MHz": 6.41}, "Sc2": {"Vzz_1e21_V_per_m2": -1.98, "asymmetry": 0.91, "isotope": "45Sc", "quadrupole_coupling_size_MHz": 10.6, "highest_NQR_line_MHz": 2.06}, "Ir": {"Vzz_1e21_V_per_m2": 28.1, "asymmetry": 0.26, "Vzz_axis": "towards a neighbouring Ga", "isotope": "191Ir", "quadrupole_coupling_size_MHz": 554, "highest_NQR_line_MHz": 280}, "Ga1": {"Vzz_1e21_V_per_m2": 11.9, "asymmetry": 0.65, "isotope": "69Ga", "quadrupole_coupling_size_MHz": 49.1, "highest_NQR_line_MHz": 26.2}, "Ga2": {"Vzz_1e21_V_per_m2": -7.39, "asymmetry": 0.49, "isotope": "69Ga", "quadrupole_coupling_size_MHz": 30.6, "highest_NQR_line_MHz": 15.9}}}, "ground_state": {"method": "r²SCAN", "program": "dft", "energy_above_hull_meV_per_atom": 33, "magnetic_order": "none"}, "notes_on_the_results": {"notes": ["By Löwdin's projections in the DFT code, Ir's d orbitals hold 8.08 electrons, and dxy + dx²−y² − (dxz + dyz)/2 − dz² is +0.04, with z along the axis of Vzz. These counts move charge from anions to cations, so they compare only between sites with like neighbours, and to about 0.03 electron. A positive imbalance makes Vzz more positive, but uneven p orbitals, which aren't counted, often outweigh it.", "The gradient at Ir is less sure than the known error says.", "At Sc1, Sc2, Ga1 and Ga2, a coarser mesh of k-points may change the gradient by up to a quarter, or by 0.04 × 10²¹ V/m² where it is small.", "Where the asymmetry is near 1, Vzz's sign and axis say little."]}, "run_times": {"this_property": ["r²SCAN single point with electric field gradients (9 atoms, 3,000 k-points): 32 s on 16 vCPUs (Intel Xeon).", "r²SCAN single point with electric field gradients on a coarser k-mesh as a check (9 atoms, 1,344 k-points): 48 s on 4 vCPUs (Intel Xeon).", "r²SCAN single point (9 atoms, 576 k-points): 14 s on 16 vCPUs (AMD EPYC).", "Together these used 15 vCPU-minutes."]}}